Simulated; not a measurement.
{"formula": "Ca3ZrSi2O9", "space_group": "P2_1/c", "property": "spin–orbit splittings at the band edges", "method": {"name": "r²SCAN with spin–orbit coupling", "program": "dft", "known_error": "In our tests on 11 semiconductors with no atom heavier than tellurium, r²SCAN's split-off energies were typically 5% under the measured ones (in Carrier and Wei, arXiv:cond-mat/0403409), while its gaps are usually too narrow, and its spin splittings have had only one test against measurement (Sakano et al., arXiv:1205.3005)."}, "notes": ["The bands, and so the gap, were made self-consistent with spin–orbit coupling, with no atom moved.", "The crystal has an inversion, which with time reversal keeps every level twofold, so no band's spins are split.", "Coordinates of k are in the reciprocal axes of the conventional cell.", "The remaining notes are on the crystal's structure and ground state.", "The gap in r²SCAN is typically 20 to 30% too narrow, by our tests."], "values": {"r²SCAN_gap_without_the_coupling_eV": 5.22, "r²SCAN_gap_with_the_coupling_eV": 5.22, "valence_top_at": "near k = (0.5, 0.25, 0)", "conduction_bottom_at": "Γ", "valence_spin_splitting_meV": 0, "valence_spin_splitting_coefficient_α_eV_Å": 0, "conduction_spin_splitting_meV": 0, "conduction_spin_splitting_coefficient_α_eV_Å": 0}, "structure": {"cell": {"a": 7.374, "b": 10.181, "c": 10.425, "beta": 91.09}, "sites": [["Ca", "4e", 0.1183, 0.1721, 0.0883], ["Ca", "4e", 0.3646, 0.0788, 0.3871], ["Ca", "4e", 0.3732, 0.6955, 0.4003], ["Zr", "4e", 0.1228, 0.5643, 0.1149], ["Si", "4e", 0.1674, 0.6234, 0.6833], ["Si", "4e", 0.4017, 0.1352, 0.809], ["O", "4e", 0.0856, 0.0047, 0.2532], ["O", "4e", 0.095, 0.111, 0.511], ["O", "4e", 0.1063, 0.7363, 0.2436], ["O", "4e", 0.1418, 0.6191, 0.5308], ["O", "4e", 0.3061, 0.5002, 0.2631], ["O", "4e", 0.3425, 0.6083, 0.0154], ["O", "4e", 0.3557, 0.235, 0.2246], ["O", "4e", 0.3792, 0.1679, 0.9585], ["O", "4e", 0.3834, 0.6063, 0.7265]], "relaxed_in": "r²SCAN", "starting_structure": "a measured one from the Crystallography Open Database"}, "ground_state": {"method": "r²SCAN", "program": "dft", "energy_above_hull_meV_per_atom": 0, "magnetic_order": "none"}, "notes_on_the_results": {"notes": ["Without the coupling, neither edge is a threefold level that lies clear of the other bands, so no split-off energy is given."]}, "run_times": {"this_property": ["r²SCAN+SOC single point with band energies (60 atoms, 12 k-points, with a search for the band edges over many further k-points): 1.8 min on 16 vCPUs (AMD EPYC)."]}}